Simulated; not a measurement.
{"formula": "CrNi6Rh", "space_group": "P-6m2", "property": "relaxed structure and formation energy", "method": {"name": "r²SCAN", "program": "dft", "known_error": "On magnetic metals in our tests, it missed measured formation enthalpies by 0.08 eV per atom and volumes by 2% on average. Its competing phases and elements may have used any of our builds. Put on one zero, their energies agreed within 0.13 meV per atom in nine of ten, but about one magnetic run in fifty ended in another state."}, "notes": ["A learned potential took the relaxation's first steps, and DFT finished it. No distortion of lower symmetry was looked for, except any that an order of spins or orbitals brings, so the crystal may be unstable against one.", "The hull is built from a list of measured and predicted phases of these elements, in the same method. Most of those were relaxed by a learned potential and then loosely by DFT, which in a few left the potential's cell as it was.", "In our tests the cohesive energies of 22 transition metals missed by 0.4 eV per atom on average, and a compound carries its elements' errors in proportion.", "The states at the Fermi level are averaged over about 0.1 eV.", "A label such as Ni1 counts that element's sites, in the structure's order.", "The formation energy is relative to antiferromagnetic bcc Cr, ferromagnetic fcc Ni and fcc Rh.", "Our list of phases has no other structure of this formula, so none was compared.", "r²SCAN puts the magnetic metals Cr, Fe and Co too low in energy beside many of their compounds, so one that has been made can seem unstable, most of all where that element is among its competing phases. In our tests, the formation energies of CoSb, Co₂P, Zr₂Co, HfCo₂, FeGe, FeSi and Cr₃Si lay about 0.1 to 0.2 eV per atom above measured ones, but those of Pt's alloys with Cr or Fe (CrPt₃, FePt, FePt₃ and Fe₃Pt) lay about as far below.", "The calculation leaves out spin–orbit coupling, which is strong on Rh, and can change or remove the moments, and with them the order and any gap.", "r²SCAN can give a metal moments that are too large, or that the real one lacks, and can choose the wrong order."], "values": {"formation_energy_eV_per_atom": 0.035, "energy_above_hull_meV_per_atom": 73, "cohesive_energy_eV_per_atom": 4.57, "band_gap_eV": 0.0, "states_at_fermi_level_per_eV_per_atom": 1.05, "unenhanced_sommerfeld_coefficient_mJ_per_K2_per_mol_of_atoms": 2.47, "density_g_per_cm3": 9.23, "volume_Å3_per_atom": 11.4, "magnetic_order": "ferromagnetic", "kind_of_order_is_decided_in_this_method": true, "net_moment_μB_per_formula_unit": 8.67, "dimensions_of_bonding": 3, "is_polar": false, "nearest_neighbours_Å": {"Ni–Ni": 2.45, "Cr–Ni": 2.53, "Ni–Rh": 2.53}, "neighbours": {"Cr": "12 Ni (6 at 2.53 and 6 at 2.55 Å) [anticuboctahedron]", "Ni1": "8 Ni (6 at 2.50 and 2 at 2.56 Å), 2 Rh at 2.53 Å and 2 Cr at 2.53 Å [anticuboctahedron]", "Ni2": "8 Ni (2 at 2.45, 4 at 2.50 and 2 at 2.62 Å), 2 Rh at 2.53 Å and 2 Cr at 2.55 Å [anticuboctahedron]", "Rh": "12 Ni at 2.53 Å [anticuboctahedron]"}, "shortest_distances_of_other_pairs_Å": {"Cr–Rh": 3.57}, "lowest_mixture_of_other_formulas": [{"formula": "Ni", "share_of_atoms": 0.75}, {"formula": "CrRh", "space_group": "P4/mmm", "share_of_atoms": 0.25, "formation_energy_eV_per_atom": -0.15, "structure_is_by_analogy": true}], "energy_above_that_mixture_meV_per_atom": 73}, "structure": {"cell": {"a": 5.063, "c": 4.107}, "sites": [["Cr", "1a", 0, 0, 0], ["Ni", "3j", 0.502, 0.498, 0], ["Ni", "3k", 0.8278, 0.1722, 0.5], ["Rh", "1d", "1/3", "2/3", 0.5]], "relaxed_in": "r²SCAN", "before_relaxation": {"source": "a calculated one from the Alexandria database", "space_group": "P-6m2", "cell": {"a": 5.072, "c": 4.137}, "sites": [["Cr", "1a", 0, 0, 0], ["Ni", "3j", 0.5022, 0.4978, 0], ["Ni", "3k", 0.8318, 0.1682, 0.5], ["Rh", "1d", "1/3", "2/3", 0.5]]}}, "run_times": {"relaxation_and_ground_state": ["The learned potential PET-OMat, first guess at the structure, which DFT may not use (8 atoms): 10 s on 4 vCPUs (AMD EPYC).", "r²SCAN single point, 7 runs (8 atoms): from 16 s (640 k-points, light settings) to 98 s (1,200 k-points, spin-polarised) on 4 vCPUs (Intel Xeon), summing to 4.6 min.", "r²SCAN single point, 7 runs (spin-polarised): from 15 s (16 atoms, 320 k-points, light settings) to 3.0 min (32 atoms, 224 k-points) on 16 vCPUs (Intel Xeon), summing to 9.6 min.", "r²SCAN relaxation, 5 runs (spin-polarised): from 30 s (8 atoms, 576 k-points, 6 steps) to 5.2 min (32 atoms, 108 k-points, 5 steps) on 16 vCPUs (Intel Xeon), summing to 8.1 min.", "r²SCAN single point, with its SCF unconverged (16 atoms, 384 k-points, spin-polarised, light settings): 11 min on 16 vCPUs (Intel Xeon).", "r²SCAN single point (16 atoms, 384 k-points, spin-polarised, light settings): 5.9 min on 32 vCPUs (Intel Xeon).", "r²SCAN single point with band energies (8 atoms, 1,200 k-points, bands at 209 k-points, spin-polarised): 36 s on 16 vCPUs (Intel Xeon).", "Together these used 11 vCPU-hours."]}}